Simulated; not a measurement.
{"formula": "Ba3PdSb2", "space_group": "Pnma", "property": "Bader charges", "method": {"name": "r²SCAN+rVV10, with Bader's analysis of the density", "program": "our DFT code", "known_error": "In our tests on over 100 crystals, our DFT code's and VASP's mean charges of an element differed by 0.01 e in the median, and by about 0.3 e at most, in perchlorates, where our DFT code's match a calculation with all the electrons."}, "notes": ["Sites are numbered by element in the order of the structure's list, and are given only where an element's atoms differ by 0.05 e or more.", "A Bader charge is not an oxidation state: in a salt it's usually smaller, and in an alloy it also counts how the atoms share the space.", "Our own script averages the atoms' charges, and gives any maximum of the density on a bond between two like atoms of a non-metal or metalloid to those atoms.", "The values leave out spin–orbit coupling.", "The remaining notes are on the crystal's structure and ground state.", "Without spin–orbit coupling, a narrow gap in r²SCAN+rVV10 of a compound of Sb, Te, Hg or Tl can be too wide as well as too narrow."], "values": {"mean_charges_e": {"Ba": 1.23, "Pd": -0.78, "Sb": -1.46}, "charges_of_unlike_sites_e": {"Sb1": -1.59, "Sb2": -1.32}, "mean_basin_volumes_Å3": {"Ba": 30.9, "Pd": 27.3, "Sb": 47.4}}, "structure": {"cell": {"a": 13.512, "b": 4.901, "c": 12.976}, "sites": [["Ba", "4c", 0.0544, 0.25, 0.1214], ["Ba", "4c", 0.2236, 0.25, 0.7971], ["Ba", "4c", 0.3844, 0.25, 0.0514], ["Pd", "4c", 0.1215, 0.25, 0.3635], ["Sb", "4c", 0.2973, 0.25, 0.4876], ["Sb", "4c", 0.4782, 0.25, 0.8086]], "relaxed_in": "r²SCAN+rVV10", "starting_structure": "a calculated one from the Alexandria database"}, "ground_state": {"method": "r²SCAN+rVV10", "program": "our DFT code", "energy_above_hull_meV_per_atom": 0, "magnetic_order": "none"}, "run_times": {"this_property": ["Our DFT code, r²SCAN+rVV10 single point with Bader charges (24 atoms, 60 k-points): 41 s on 16 vCPUs (AMD EPYC)."]}}